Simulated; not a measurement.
{"formula": "FrS2AtO8", "space_group": "C2/m", "property": "electric field gradients and quadrupole couplings", "method": {"name": "r²SCAN", "program": "dft", "known_error": "In our tests on 74 crystals, 83 quadrupole couplings of various elements lay typically 10% from the measured ones, and within 25% four times in five, though small ones can be far off."}, "notes": ["The gradients are for atoms at rest. Vzz is the tensor's principal value of largest size. A coupling is the size of eQVzz/h, for the isotope's tabulated quadrupole moment Q (Stone, IAEA, INDC(NDS)-0833, 2021). A site's number counts its element's sites in the structure's order.", "Spin–orbit coupling is left out, which can move the gradients at and beside At. In our tests it moved some heavy elements' by next to nothing, and Bi's in Bi₂Se₃ by over half.", "We haven't compared a gradient at Fr and At with measurement, so the known error doesn't cover it.", "The remaining notes are on the crystal's structure and ground state.", "Nearly all the compounds of At and Fr from which the hull is built are copies of like elements' compounds, so a missing competing phase is likelier than usual.", "Spin–orbit coupling, left out unless a result names it, is strong in At. In our r²SCAN tests it raised four astatides' formation energies by 0.2 eV per At atom, lowered KAtF₄'s by as much, and narrowed the astatides' gaps by up to 0.9 eV.", "The gap in r²SCAN is typically 20 to 30% too narrow, by our tests."], "values": {"sites": {"Fr": {"Vzz_1e21_V_per_m2": -2.84, "asymmetry": 0.77}, "S": {"Vzz_1e21_V_per_m2": -5.26, "asymmetry": 0.43, "isotope": "33S", "quadrupole_coupling_size_MHz": 8.83, "highest_NQR_line_MHz": 4.55}, "At": {"Vzz_1e21_V_per_m2": -490, "asymmetry": 0.07}, "O1": {"Vzz_1e21_V_per_m2": 12.1, "asymmetry": 0.05, "Vzz_axis": "towards a neighbouring S", "isotope": "17O", "quadrupole_coupling_size_MHz": 7.46, "highest_NQR_line_MHz": 2.24}, "O2": {"Vzz_1e21_V_per_m2": 12.6, "asymmetry": 0.02, "Vzz_axis": "towards a neighbouring S", "isotope": "17O", "quadrupole_coupling_size_MHz": 7.78, "highest_NQR_line_MHz": 2.33}, "O3": {"Vzz_1e21_V_per_m2": 14.8, "asymmetry": 0.49, "Vzz_axis": "at 16° to its shortest bond (to S)", "isotope": "17O", "quadrupole_coupling_size_MHz": 9.14, "highest_NQR_line_MHz": 2.63}}}, "structure": {"cell": {"a": 10.066, "b": 5.345, "c": 9.52, "beta": 112.4}, "sites": [["Fr", "2a", 0, 0, 0], ["S", "4i", 0.4049, 0, 0.2666], ["At", "2c", 0, 0, 0.5], ["O", "4i", 0.2915, 0, 0.3237], ["O", "4i", 0.3627, 0, 0.1033], ["O", "8j", 0.0056, 0.2753, 0.3287]], "relaxed_in": "r²SCAN", "starting_structure": "a guess, made by putting other elements into another crystal's structure, with its cell estimated from like compounds, by learned potentials and a fit to DFT's volumes"}, "ground_state": {"method": "r²SCAN", "program": "dft", "energy_above_hull_meV_per_atom": 0, "magnetic_order": "none"}, "notes_on_the_results": {"notes": ["By Löwdin's projections, O1's p orbital along the axis of Vzz holds 1.46 electrons, and the two across it 1.76 each on average; O2's p orbital along the axis of Vzz holds 1.46 electrons, and the two across it 1.77 each on average; O3's p orbital along the axis of Vzz holds 1.41 electrons, and the two across it 1.79 each on average. These counts move charge from anions to cations, so they compare only between sites with like neighbours, and to about 0.03 electron. In our tests such counts followed large changes of a gradient, but not always those of about 10%."]}, "run_times": {"this_property": ["r²SCAN single point with electric field gradients (12 atoms, 192 k-points): 47 s on 4 vCPUs (Intel Xeon).", "r²SCAN single point (12 atoms, 192 k-points): 63 s on 4 vCPUs (Intel Xeon).", "Together these used 7.3 vCPU-minutes."]}}